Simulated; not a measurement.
{"formula": "BiTiTaO6", "space_group": "P-31c", "property": "large polarons", "method": {"name": "r²SCAN, by Fröhlich's model and Feynman's solution of it, from the band masses, the Born charges and the vibrations at Γ", "program": "dft", "known_error": "In our tests on six simple semiconductors and halides, the electrons' coupling lay within 20% of the value that follows from measurements in five (listed by Devreese, arXiv:cond-mat/0004497) and was half of it in CuCl (whose measured phonon we took from memory), and holes, edges of d or f bands and compounds of Pb, Bi or Po weren't tested."}, "notes": ["Spin–orbit coupling is left out. Where an edge is made of the levels of Bi or Ta, other than s levels, it can change that carrier's mass severalfold, and the other values change with the mass.", "Masses are in electron masses, at the polar phonons' energy from each band edge, and α is the Fröhlich coupling. The model leaves out short-range forces, which can trap a carrier whatever its α.", "The remaining notes are on the crystal's structure and ground state.", "With spin–orbit coupling a gap in r²SCAN is usually too narrow, so it needn't be nearer the real one than the gap without."], "caution": "Some of these results are doubtful; see the notes after them.", "values": {"electron_frohlich_coupling": null, "electron_polaron_binding_meV": null, "electron_polaron_mass_m_e": null, "hole_frohlich_coupling": null, "hole_polaron_binding_meV": null, "hole_polaron_mass_m_e": null, "mean_longitudinal_polar_phonon_meV": null}, "structure": {"cell": {"a": 5.217, "c": 9.897}, "sites": [["Bi", "2b", 0, 0, 0], ["Ti", "2c", "1/3", "2/3", 0.25], ["Ta", "2d", "2/3", "1/3", 0.25], ["O", "12i", 0.0032, 0.3707, 0.1413]], "relaxed_in": "r²SCAN", "starting_structure": "a calculated one from the Alexandria database"}, "ground_state": {"method": "r²SCAN", "program": "dft", "energy_above_hull_meV_per_atom": 21, "magnetic_order": "none"}, "notes_on_the_results": {"notes": ["A vibration at Γ is too near zero to tell whether the crystal would distort. It lies at 17i cm⁻¹, and its kinetic energy is 69% Ta and 30% Ti.", "ε∞ is 5.83. What follows is for the undistorted crystal, and leaves out any vibration that stays imaginary with the long wave's own field. By the others, 1/ε∞ − 1/ε₀, as a mean over directions, is 0.166. The longitudinal polar modes that screen most lie between 24 and 88 meV. One mean stands for them only roughly. Of all this, only ε∞ counts as a value.", "Electrons, at M: the conductivity mass is 1.0, and α uses ⟨√m⟩² = 1.1. Summed over the polar modes, α is 2.79, and with a mean phonon of 61 meV the length √(ħ/2mω) is 7.6 Å. The polaron is bound by 176 meV, and its mass is 2.0. By direction and band, the masses run from about 0.67 to 2.1 or more, so one mass stands for them only roughly. None of these numbers for the electrons counts as a value, since the crystal may distort.", "Holes, at Γ: the conductivity mass is 0.56, and α uses ⟨√m⟩² = 0.56. Summed over the polar modes, α is 2.02, and with a mean phonon of 60 meV the length √(ħ/2mω) is 10.7 Å. The polaron is bound by 124 meV, and its mass is 0.82. None of these numbers for the holes counts as a value, since the crystal may distort.", "The remaining notes are on the crystal's structure and ground state.", "Without spin–orbit coupling, a wide gap in r²SCAN of an oxide of Bi is typically within about 10% of the measured edge of absorption."]}, "run_times": {"this_property": ["r²SCAN DFPT Γ-point phonons, permittivity and Born charges with their ground state (18 atoms, 75 k-points, further k-points of its own for the field's response): 34 s on 16 vCPUs (AMD EPYC).", "r²SCAN DFPT Γ-point phonons with their ground state (18 atoms, 320 k-points): 77 s on 16 vCPUs (AMD EPYC).", "r²SCAN single point with band energies, 2 runs (18 atoms, 48 k-points): 7 s (bands at 56 k-points) and 9 s (bands at 98 k-points) on 16 vCPUs.", "r²SCAN single point with band energies (18 atoms, 48 k-points, bands at 12 k-points): 9 s on 4 vCPUs (AMD EPYC).", "Together these used 34 vCPU-minutes."]}}